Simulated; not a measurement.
{"formula": "NaInO2", "space_group": "R-3m", "property": "the band gap as a Kohn–Sham gap plus an explicit derivative discontinuity", "method": {"name": "the GLLB-SC potential, starting from the crystal as relaxed in r²SCAN", "program": "GPAW 26.7.0", "run_in": "GLLB-SC", "in_general": "Kuisma and colleagues' potential (2010) models exact exchange, and jumps when an electron is added. It runs self-consistently on the ground state's structure, in any antiferromagnetic order, without spin–orbit coupling. Against measured gaps (Tran and Blaha's list, 2017), at measured cells, ours err by 0.35 eV without bias for 29 common s–p semiconductors. They average 0.8 eV too high for 19 wide-gap insulators, and 0.9 too low for four copper(I) compounds. GPAW gives the levels and the discontinuity, and our own scripts find the band edges. Any check in JDFTx uses pseudopotentials from an atomic solver of our own, since it can't read GPAW's files."}, "values": {"band_gap_in_GLLB-SC_in_eV": 4.48, "excess_of_the_least_direct_gap_over_the_band_gap_in_GLLB-SC_in_eV": 0.06}, "structure": {"cell": {"a": 3.241, "c": 16.317}, "sites": [["Na", "3a", 0, 0, 0], ["In", "3b", 0, 0, 0.5], ["O", "6c", 0, 0, 0.2381]], "relaxed_in": "r²SCAN", "starting_structure": "a calculated one from the Materials Project"}, "notes_on_the_results": {"notes": ["Band gap in GLLB-SC, by GPAW, on the structure that r²SCAN gave: 4.48 eV, indirect, from the zone-boundary point k = (0, 0, 1.5) to Γ. The least direct gap is 4.54 eV, at Γ. Here k is in the reciprocal axes of the conventional cell.", "The Kohn–Sham levels lie 3.12 eV apart, and the derivative discontinuity raises the empty ones by 1.36 eV.", "Band gap in r²SCAN itself, by our DFT code in the ground state: 2.69 eV, indirect, from the zone-boundary point k = (0, 0, 1.5) to Γ."]}, "run_times": {"this_calculation": ["GPAW, GLLB-SC ground state and band-edge search (4 atoms, 196 k-points): 42 s on 16 vCPUs (AMD EPYC)."]}}